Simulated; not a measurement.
{"formula": "InGaAs2", "space_group": "P-4m2", "property": "effective masses", "method": {"name": "r²SCAN+rVV10 without spin–orbit coupling or phonons, as the bare bands' conductivity masses, averaged over each edge's carriers at 300 K", "program": "The DFT code and BoltzTraP2 26.3.1", "known_error": "In our tests against HSE06 with spin–orbit coupling, r²SCAN's mean masses were 8% off for the electrons of 12 semiconductors and 13% off for the holes of nine, which were mostly too light."}, "notes": ["A carrier's mass is the harmonic mean over directions.", "The distance to the next band is the least at one k-point, among the states within 0.1 eV of the edge.", "A density-of-states mass gives the effective density of states at 300 K, and can lie under the conductivity mass where a band isn't parabolic.", "Spin–orbit coupling on its heavy atoms can change the masses markedly.", "Spin–orbit coupling splits a degenerate valence top, and can make the holes' density-of-states mass lighter."], "caution": "The crystal's structure or ground state is in some doubt; see the notes after the results.", "values": {"electron_mass_mₑ": 0.036, "electron_masses_by_direction_mₑ": {"in the ab plane": 0.032, "along c": 0.045}, "electron_density_of_states_mass_mₑ": 0.031, "effective_density_of_conduction_states_at_300_K_per_cm3": 1.4e+17, "conduction_bottom_at": "Γ", "distance_to_the_next_conduction_band_eV": 1.32, "hole_mass_mₑ": 0.33, "hole_masses_by_direction_mₑ": {"in the ab plane": 0.3, "along c": 0.4}, "hole_density_of_states_mass_mₑ": 0.78, "effective_density_of_valence_states_at_300_K_per_cm3": 1.7e+19, "valence_top_at": "Γ", "distance_to_the_next_valence_band_eV": 0.0}, "structure": {"cell": {"a": 4.136, "c": 5.898}, "sites": [["In", "1a", 0, 0, 0], ["Ga", "1c", 0.5, 0.5, 0.5], ["As", "2g", 0, 0.5, 0.2702]], "relaxed_in": "r²SCAN+rVV10", "starting_structure": "a calculated one from the Materials Project"}, "ground_state": {"method": "r²SCAN+rVV10", "program": "dft", "energy_above_hull_meV_per_atom": 23, "magnetic_order": "none"}, "notes_on_the_results": {"notes": ["Two bands meet at the valence top.", "The remaining notes are on the crystal's structure and ground state.", "Another structure of this formula, one from Alexandria in space group I-42d, lies 15 meV per atom below the crystal.", "In r²SCAN+rVV10, a gap as narrow as this crystal's is often half the real one, or less."]}, "run_times": {"this_property": ["r²SCAN+rVV10 single point with band energies, 7 runs (4 atoms, 216 k-points): from 7 s (bands at 1 k-point) to 15 s (bands at 320 k-points) on 4 vCPUs (AMD EPYC), summing to 76 s.", "BoltzTraP2, band interpolation and Boltzmann transport (4 atoms, 4 bands, 681 irreducible k-points): 33 s on 4 vCPUs (AMD EPYC).", "Together these used 7.3 vCPU-minutes."]}}